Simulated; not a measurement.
{"what": "the O 1s XPS line, atom by atom", "series": ["the O 1s line in this stack, by the atom's bonds and depth, with typical atoms of the commonest and the most unlike bondings", "the core lines of HfO₂/SiO₂ on Si(001) and of stacks of the same bonding, by the high-κ layer's share of Zr", "the core lines of HfO₂/SiO₂ on Si(001) and of stacks of the same bonding, by the channel's share of Ge", "the O 1s line of a film, from that of the amorphous SiO₂ beside it, by the film", "the O 1s line of O in each bonding at an interface, from that of the amorphous SiO₂ there, by the stack"], "stack": "HfO₂/SiO₂ on Si(001)", "model": "The clean cell has 289 atoms and is 10.9 × 10.9 Å in the plane. It repeats 16 Å of Si, 6 Å of amorphous SiO₂, 10 Å of amorphous HfO₂ and 6 Å of amorphous SiO₂, with no vacuum. The cell is a periodic stack of 16 Å of Si(001), at its own r²SCAN lattice in the plane, and 10 Å of amorphous HfO₂, of about 9.5 g/cm³, with 6 Å of amorphous SiO₂ between them on each side. The channel's two faces have 24 Si–O and 4 Si–H bonds, and 2 Si–Si between their own atoms. The film has just enough oxygen to close every shell. The learned potentials NEP89 and PET-MAD melted the film and cooled it over about 160 ps, with restraints that kept the faces' chosen bonds, the layers and a small dipole, and kept it from crystallising. It was chosen from several such quenches for a clean gap and a weak field in the channel, in r²SCAN. r²SCAN made and undid 24 defects in it, to let it settle, and relaxed its atoms and its period. A real interface has many local structures, and this is only one model.", "method": "XPS binding energies by ΔSCF in VASP 6.6.1, with plane waves to 420 eV and PAW potentials, in the screened hybrid HSE06, the meta-GGA r²SCAN and the GGA PBEsol, each self-consistent. A binding energy is the total energy with one core electron taken from one atom, less the ground state's, with the atoms held. The valence electrons relax about the hole. The hole is spherical and has no spin, and the other core electrons are frozen, so there are no multiplets, spin–orbit splittings, satellites or widths. The structures were relaxed beforehand in our DFT code's HSE06. The runs have the one k-point (¼, ¼, ¼). The electron leaves the cell, and the hole's periodic images are removed by this study's own solution of Komsa and Pasquarello's model, with the layers' calculated optical permittivities. That leaves a lone hole at its nearest interface, with the thick layer on each side going on for ever, and with any layer of under 8.5 Å between them as it is. No layer has free carriers. The PAW files are H, Hf_sv_GW, O and Si_GW. VASP's warning from BRMIX comes once, as a charged cell's run starts from neutral atoms' densities, and is harmless there. Where mixing didn't settle, a run went on by direct minimisation, and any error from FEXCP is that first try's.", "known_errors": "Against measurements, this study's HSE06 values (r²SCAN's at metals) were off on average by 0.32 eV (28.4%) in 55 shifts of atoms at interfaces or defects (with the right sign in 50 of the 51 of 0.3 eV or more), 0.33 eV (12.1%) in 16 shifts between layers (with the right sign in 16 of the 16 of 0.3 eV or more) and 0.42 eV (42% of a typical shift of 1 eV) in 38 lines counted from another element's or from a metal's Fermi level. Our marks are 25% with nine right signs in ten for each of the first two groups, and 0.5 eV for the third. By those, the first misses. Without GeO₂'s values, whose miss led us to change Ge's PAW file, the first group was 0.29 eV (26.6%) off, and the first misses. 49 more measured values have no calculated one. A measured peak's assignment to a bonding is itself often inferred, and some were measured on another shell, as Ga's and Ge's 3d. Of the shifts in the first two groups, O's 12 were 0.50 eV (32.1%) off. As a test of the frozen core, HSE06's shifts between gas molecules were set against all-electron ΔSCF in PySCF: O 1s was, on average over 15 shifts, 0.02 eV (1%) off. In r²SCAN, a cell of twice the area moved six shifts in three clean stacks by up to 0.04 eV (4% of a shift of 1 eV), and a 4 × 4 mesh of k-points by up to 0.01. A shift between two layers includes this model's interface dipole. Its error can only be judged from the band offsets, which have the functional's own error too. In our DFT code's HSE06 its barrier for holes from Si into amorphous SiO₂, as a mean over its interfaces, is 0.61 eV (14%) under the median of 4 laboratories' measurements. In our DFT code's HSE06 its barrier for holes from amorphous HfO₂ into amorphous SiO₂, as a mean over its interfaces, is 0.54 eV (53%) under the median of 2 laboratories' measurements.", "notes": ["A hole and its periodic images can pull an empty level under the filled ones, and the lowest state then has electrons in that level, which sudden photoemission need not put there. Where that happened or was likely, or the run didn't settle, the value is instead that of the state which direct minimisation reaches from the ground state's orbitals, with no empty bands, of which VASP warns. That is so in PBEsol for O212, O142, O158, O200 and O184, and in r²SCAN and PBEsol for O247 and O201.", "No value is given where the far atoms' levels don't move as a lone hole would move them, so that its images can't be removed. That is so in PBEsol for O240."], "conventions": "A shift is positive where the binding energy is higher, and counts from a layer's mean line in the clean stack: O 1s from that of the amorphous SiO₂ between interfaces 1 and 2. A mean line is that of the layer's regular inner atoms, with their mean initial state and the mean screening of up to three of them. A shift's initial-state part is that of the core's Kohn–Sham level in the ground state, and its final-state part is the rest, which comes from how the hole is screened. Each binding energy is calculated as a difference from the same line in a gas, and put on an absolute scale by the measured O 1s at 539.9 eV in H₂O (as given in Huang, J. Chem. Theory Comput., 20, 7990, 2024). A shift uses no measured value. The valence edge of Si is its bulk's, at the layer's middle in the clean stack, in each functional's own bands, and a crystal's includes spin–orbit coupling. Its distance from this cell's last filled level is our DFT code's, with r²SCAN's for PBEsol. A measurement from the Fermi level is higher by that level's height over the edge. An IAO charge is an atom's charge in our DFT code's intrinsic atomic orbitals, in HSE06, without the hole. Atoms keep their numbers in the clean stack. A depth counts from the plane that divides two layers, which an interface's own atoms can lie on either side of. Interface 1 is the upper (001) face of Si under SiO₂. Interface 2 is the first interface of SiO₂ with HfO₂. Interface 3 is the second interface of SiO₂ with HfO₂. Interface 4 is the lower (001) face of Si under SiO₂.", "mean_lines": [{"line": "O 1s", "layer": "amorphous SiO₂ between interfaces 1 and 2", "inner_atoms": 14, "of_which_a_hole_counts_in_the_mean": 3, "shift_eV": "the zero", "O 1s binding energy from the valence edge of Si, eV": {"HSE06": 531.96, "r²SCAN": 532.28, "PBEsol": 532.44}, "standard_deviation_of_their_initial_state_shifts_in_PBEsol_eV": 0.16, "slope_of_the_layer's_initial_state_shifts_along_z_in_PBEsol_eV_per_nm": -0.34, "part of the line that is screening by the other layers, in the continuum model, eV": -0.54}, {"line": "O 1s", "layer": "amorphous HfO₂", "inner_atoms": 27, "of_which_a_hole_counts_in_the_mean": 3, "shift_eV": {"HSE06": -1.33, "r²SCAN": -1.4, "PBEsol": -1.32}, "O 1s binding energy from the valence edge of Si, eV": {"HSE06": 530.63, "r²SCAN": 530.88, "PBEsol": 531.12}, "standard_deviation_of_their_initial_state_shifts_in_PBEsol_eV": 0.23, "slope_of_the_layer's_initial_state_shifts_along_z_in_PBEsol_eV_per_nm": 0.02, "part of the line that is screening by the other layers, in the continuum model, eV": 0.01}, {"line": "O 1s", "layer": "amorphous SiO₂ between interfaces 3 and 4", "inner_atoms": 16, "of_which_a_hole_counts_in_the_mean": 3, "shift_eV": {"HSE06": 0.06, "r²SCAN": 0.05, "PBEsol": 0.03}, "O 1s binding energy from the valence edge of Si, eV": {"HSE06": 532.02, "r²SCAN": 532.33, "PBEsol": 532.47}, "standard_deviation_of_their_initial_state_shifts_in_PBEsol_eV": 0.33, "slope_of_the_layer's_initial_state_shifts_along_z_in_PBEsol_eV_per_nm": -0.11, "part of the line that is screening by the other layers, in the continuum model, eV": -0.53}], "atoms_with_a_hole": [{"atom": "O272", "place": "2.4 Å into the amorphous SiO₂ from interface 1", "bonds_angstrom": {"Si119": 1.638, "Si217": 1.644}, "bond_angles_degrees": [164], "iao_charge": -0.91, "O 1s shift, eV": {"HSE06": 0.09, "r²SCAN": 0.11, "PBEsol": 0.11}, "parts_of_PBEsol's_shift_eV": {"initial_state": 0.2, "final_state": -0.09}}, {"atom": "O205", "place": "2.5 Å into the amorphous SiO₂ from interface 1", "bonds_angstrom": {"Si275": 1.616, "Si175": 1.616}, "bond_angles_degrees": [146], "iao_charge": -0.92, "O 1s shift, eV": {"HSE06": 0.0, "r²SCAN": -0.01, "PBEsol": 0.01}, "parts_of_PBEsol's_shift_eV": {"initial_state": -0.04, "final_state": 0.05}}, {"atom": "O236", "place": "2.9 Å into the amorphous SiO₂ from interface 1", "bonds_angstrom": {"Si160": 1.63, "Si119": 1.634}, "bond_angles_degrees": [135], "iao_charge": -0.92, "O 1s shift, eV": {"HSE06": 0.02, "r²SCAN": 0.01, "PBEsol": 0.02}, "parts_of_PBEsol's_shift_eV": {"initial_state": -0.03, "final_state": 0.05}}, {"atom": "O201", "place": "2.0 Å into the amorphous SiO₂ from interface 2", "bonds_angstrom": {"Si138": 1.635, "Hf140": 1.958}, "bond_angles_degrees": [128], "iao_charge": -0.84, "O 1s shift, eV": {"HSE06": -0.65, "r²SCAN": -0.7, "PBEsol": -0.66}, "parts_of_PBEsol's_shift_eV": {"initial_state": -0.14, "final_state": -0.52}}, {"atom": "O264", "place": "0.1 Å into the amorphous HfO₂ from interface 2", "bonds_angstrom": {"Si135": 1.563, "Hf216": 2.007}, "bond_angles_degrees": [126], "iao_charge": -0.86, "O 1s shift, eV": {"HSE06": -1.58, "r²SCAN": -1.61, "PBEsol": -1.53}, "parts_of_PBEsol's_shift_eV": {"initial_state": -1.09, "final_state": -0.44}}, {"atom": "O158", "place": "1.9 Å into the amorphous HfO₂ from interface 2", "bonds_angstrom": {"Hf245": 2.108, "Hf144": 2.137, "Hf230": 2.267, "Hf260": 2.325}, "iao_charge": -0.81, "O 1s shift, eV": {"HSE06": -1.14, "r²SCAN": -1.24, "PBEsol": -1.16}, "parts_of_PBEsol's_shift_eV": {"initial_state": 0.06, "final_state": -1.22}}, {"atom": "O200", "place": "2.0 Å into the amorphous HfO₂ from interface 2", "bonds_angstrom": {"Si135": 1.705, "Hf208": 2.265, "Hf176": 2.302, "Hf255": 2.332}, "iao_charge": -0.85, "O 1s shift, eV": {"HSE06": -0.22, "r²SCAN": -0.3, "PBEsol": -0.27}, "parts_of_PBEsol's_shift_eV": {"initial_state": 0.6, "final_state": -0.87}}, {"atom": "O142", "place": "4.3 Å into the amorphous HfO₂ from interface 2", "bonds_angstrom": {"Hf168": 2.078, "Hf123": 2.12, "Hf255": 2.157}, "bond_angles_degrees": [107, 108, 144], "iao_charge": -0.79, "O 1s shift, eV": {"HSE06": -1.62, "r²SCAN": -1.68, "PBEsol": -1.58}, "parts_of_PBEsol's_shift_eV": {"initial_state": -0.25, "final_state": -1.33}}, {"atom": "O212", "place": "4.9 Å into the amorphous HfO₂ from interface 2", "bonds_angstrom": {"Hf268": 2.1, "Hf176": 2.182, "Hf283": 2.202, "Hf287": 2.235}, "iao_charge": -0.78, "O 1s shift, eV": {"HSE06": -1.05, "r²SCAN": -1.15, "PBEsol": -1.04}, "parts_of_PBEsol's_shift_eV": {"initial_state": 0.19, "final_state": -1.23}}, {"atom": "O247", "place": "3.6 Å into the amorphous HfO₂ from interface 3", "bonds_angstrom": {"Hf150": 1.968, "Hf168": 2.071, "Hf123": 2.275}, "bond_angles_degrees": [93, 103, 131], "iao_charge": -0.74, "O 1s shift, eV": {"HSE06": -1.31, "r²SCAN": -1.38, "PBEsol": -1.29}, "parts_of_PBEsol's_shift_eV": {"initial_state": 0.01, "final_state": -1.3}}, {"atom": "O240", "place": "1.8 Å into the amorphous HfO₂ from interface 3", "bonds_angstrom": {"Si166": 1.613, "Hf204": 1.891}, "bond_angles_degrees": [133], "iao_charge": -0.8, "O 1s shift, eV": {"HSE06": -0.7, "r²SCAN": -0.73}}, {"atom": "O235", "place": "0.1 Å into the amorphous HfO₂ from interface 3", "bonds_angstrom": {"Si181": 1.602, "Hf278": 2.093, "Hf202": 2.23}, "bond_angles_degrees": [94, 125, 140], "iao_charge": -0.86, "O 1s shift, eV": {"HSE06": -0.47, "r²SCAN": -0.53, "PBEsol": -0.51}, "parts_of_PBEsol's_shift_eV": {"initial_state": 0.0, "final_state": -0.51}}, {"atom": "O184", "place": "0.1 Å into the amorphous SiO₂ from interface 3", "bonds_angstrom": {"Hf266": 1.947, "Hf278": 2.039, "Hf170": 2.229}, "bond_angles_degrees": [107, 110, 136], "iao_charge": -0.72, "O 1s shift, eV": {"HSE06": -1.06, "r²SCAN": -1.13, "PBEsol": -1.03}, "parts_of_PBEsol's_shift_eV": {"initial_state": 0.01, "final_state": -1.04}}, {"atom": "O147", "place": "0.1 Å into the amorphous SiO₂ from interface 3", "bonds_angstrom": {"Si211": 1.612, "Hf206": 2.011}, "bond_angles_degrees": [141], "iao_charge": -0.88, "O 1s shift, eV": {"HSE06": -1.35, "r²SCAN": -1.36, "PBEsol": -1.32}, "parts_of_PBEsol's_shift_eV": {"initial_state": -0.69, "final_state": -0.63}}, {"atom": "O186", "place": "0.4 Å into the amorphous SiO₂ from interface 3", "bonds_angstrom": {"Si222": 1.608, "Hf170": 2.107, "Hf278": 2.256}, "bond_angles_degrees": [98, 107, 134], "iao_charge": -0.85, "O 1s shift, eV": {"HSE06": -0.33, "r²SCAN": -0.39, "PBEsol": -0.36}, "parts_of_PBEsol's_shift_eV": {"initial_state": 0.24, "final_state": -0.6}}, {"atom": "O258", "place": "0.9 Å into the amorphous SiO₂ from interface 3", "bonds_angstrom": {"Si222": 1.644, "Si131": 1.678, "Hf250": 2.54}, "bond_angles_degrees": [89, 132, 137], "iao_charge": -0.89, "O 1s shift, eV": {"HSE06": 0.73, "r²SCAN": 0.69, "PBEsol": 0.66}, "parts_of_PBEsol's_shift_eV": {"initial_state": 0.91, "final_state": -0.25}}, {"atom": "O209", "place": "1.7 Å into the amorphous SiO₂ from interface 3", "bonds_angstrom": {"Si181": 1.629, "Si228": 1.644}, "bond_angles_degrees": [124], "iao_charge": -0.91, "O 1s shift, eV": {"HSE06": 0.32, "r²SCAN": 0.29, "PBEsol": 0.26}, "parts_of_PBEsol's_shift_eV": {"initial_state": 0.35, "final_state": -0.09}}, {"atom": "O199", "place": "2.4 Å into the amorphous SiO₂ from interface 3", "bonds_angstrom": {"Si185": 1.613, "Si211": 1.639}, "bond_angles_degrees": [125], "iao_charge": -0.92, "O 1s shift, eV": {"HSE06": -0.23, "r²SCAN": -0.25, "PBEsol": -0.24}, "parts_of_PBEsol's_shift_eV": {"initial_state": -0.27, "final_state": 0.03}}, {"atom": "O213", "place": "2.6 Å into the amorphous SiO₂ from interface 4", "bonds_angstrom": {"Si131": 1.611, "Si257": 1.635}, "bond_angles_degrees": [147], "iao_charge": -0.92, "O 1s shift, eV": {"HSE06": 0.0, "r²SCAN": -0.01, "PBEsol": -0.02}, "parts_of_PBEsol's_shift_eV": {"initial_state": 0.03, "final_state": -0.05}}], "agreement_of_the_functionals_on_those_shifts": {"margin": 0.1, "all methods": {"on_each_atom's_sign": {"agree": 15, "disagree": 0, "too_close_to_tell": 4}, "on_each_pair's_order": {"agree": 156, "disagree": 0, "too_close_to_tell": 15}}, "r²SCAN against HSE06": {"on_each_atom's_sign": {"agree": 15, "disagree": 0, "too_close_to_tell": 4}, "on_each_pair's_order": {"agree": 156, "disagree": 0, "too_close_to_tell": 15}, "mean_difference": -0.0432, "mean_absolute_difference_as_percent_of_the_mean_size": 6.7, "mean_absolute_difference_in_changes_between_atoms_as_percent_of_their_mean_size": 4.8}, "PBEsol against HSE06": {"on_each_atom's_sign": {"agree": 14, "disagree": 0, "too_close_to_tell": 4}, "on_each_pair's_order": {"agree": 139, "disagree": 0, "too_close_to_tell": 14}, "mean_difference": -0.00556, "mean_absolute_difference_as_percent_of_the_mean_size": 4.3, "mean_absolute_difference_in_changes_between_atoms_as_percent_of_their_mean_size": 5.0}}, "PBEsol's initial-state shifts of all the O atoms, with no hole": [{"layer": "amorphous SiO₂ between interfaces 1 and 2", "bonded_to": "two Hf and one Si", "atoms": 3, "mean_eV": 0.11, "range_eV": [-0.09, 0.38]}, {"layer": "amorphous SiO₂ between interfaces 1 and 2", "bonded_to": "one Hf and one Si", "atoms": 6, "mean_eV": -0.51, "range_eV": [-0.95, -0.14]}, {"layer": "amorphous SiO₂ between interfaces 1 and 2", "bonded_to": "two Si", "atoms": 24, "mean_eV": -0.01, "range_eV": [-0.23, 0.4]}, {"layer": "amorphous HfO₂", "bonded_to": "three Hf", "atoms": 42, "mean_eV": -0.09, "range_eV": [-0.52, 0.44]}, {"layer": "amorphous HfO₂", "bonded_to": "four Hf", "atoms": 7, "mean_eV": 0.11, "range_eV": [-0.25, 0.58]}, {"layer": "amorphous HfO₂", "bonded_to": "three Hf and one Si", "atoms": 2, "mean_eV": 0.6, "range_eV": [0.59, 0.6]}, {"layer": "amorphous HfO₂", "bonded_to": "two Hf and one Si", "atoms": 9, "mean_eV": 0.19, "range_eV": [-0.25, 0.42]}, {"layer": "amorphous HfO₂", "bonded_to": "one Hf and one Si", "atoms": 3, "mean_eV": -0.54, "range_eV": [-1.09, -0.11]}, {"layer": "amorphous SiO₂ between interfaces 3 and 4", "bonded_to": "three Hf", "atoms": 1, "mean_eV": 0.01}, {"layer": "amorphous SiO₂ between interfaces 3 and 4", "bonded_to": "two Hf and one Si", "atoms": 3, "mean_eV": 0.25, "range_eV": [0.1, 0.43]}, {"layer": "amorphous SiO₂ between interfaces 3 and 4", "bonded_to": "one Hf and one Si", "atoms": 6, "mean_eV": -0.71, "range_eV": [-0.82, -0.54]}, {"layer": "amorphous SiO₂ between interfaces 3 and 4", "bonded_to": "two Si and one Hf", "atoms": 2, "mean_eV": 0.81, "range_eV": [0.72, 0.91]}, {"layer": "amorphous SiO₂ between interfaces 3 and 4", "bonded_to": "two Si", "atoms": 22, "mean_eV": 0.05, "range_eV": [-0.59, 0.71]}], "median minutes for one hole on 32 CPUs, with each functional starting from the last one's orbitals": {"PBEsol": 8.2, "r²SCAN": 10.2, "HSE06": 66.5}, "run_times": ["single points of the ground state in VASP, in PBEsol, then r²SCAN, then HSE06 (289 atoms): 4,822 s on 32 vCPUs (AMD EPYC).", "single points with a core hole in VASP, in PBEsol, then r²SCAN, then HSE06, 19 runs (289 atoms): 4,128 to 15,198 s each on 32 vCPUs (AMD EPYC, Intel Xeon).", "single points with a core hole and no empty bands in VASP, from PBEsol's ground state, in PBEsol, 5 runs (289 atoms): 445 to 867 s each on 32 vCPUs (AMD EPYC).", "single points with a core hole and no empty bands in VASP, from PBEsol's ground state, in PBEsol, then r²SCAN, 2 runs (289 atoms): 832 to 1,082 s each on 32 vCPUs (AMD EPYC)."]}